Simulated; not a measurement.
{"formula": "RbZn4(BO3)3", "space_group": "P2/c", "property": "point defect", "of": {"defect": "Zn vacancy", "site": ["Zn", "4g", 0.487, 0.1494, 0.1246]}, "method": {"name": "HSE06 supercell at one k-point, with the atoms held where r²SCAN left them after a search in PBEsol, and corrected for its size", "program": "VASP 6.6.1, with our DFT code for the band gap and the permittivities, and pydefect 0.10.1 for the correction", "known_error": "This sort of defect wasn't checked systematically, but donors' levels deeper than 0.1 eV were 0.3 eV from measured ones on average, and anion vacancies' 0.5 eV; it binds localised holes less deeply than our study in r²SCAN, by up to 2 eV in the widest gaps."}, "notes": ["At a charge of 0 or above, the vacancy's holes can bond the anions around it in many ways. So further starting structures brought those anions together, or moved one towards the empty site. The most promising new structures, if any, were also relaxed in r²SCAN, and count where it finds them clearly lower. A still lower one isn't ruled out.", "Only the nearest neighbours are listed, so longer bonds may be left out.", "The remaining notes are on the crystal's structure and ground state.", "The gap in r²SCAN is typically 20 to 30% too narrow, by our tests."], "caution": "Some of these results are doubtful; see the notes after them.", "structure": {"cell": {"a": 6.854, "b": 5, "c": 12.696, "beta": 92.46}, "sites": [["Rb", "2e", 0, 0.2289, 0.25], ["Zn", "4g", 0.209, 0.3348, 0.5609], ["Zn", "4g", 0.487, 0.1494, 0.1246], ["B", "2f", 0.5, 0.6538, 0.25], ["B", "4g", 0.1897, 0.1531, 0.9535], ["O", "2f", 0.5, 0.3773, 0.25], ["O", "4g", 0.0436, 0.2525, 0.8914], ["O", "4g", 0.2628, 0.1057, 0.4381], ["O", "4g", 0.2737, 0.2956, 0.0378], ["O", "4g", 0.4065, 0.2087, 0.669]], "relaxed_in": "r²SCAN", "starting_structure": "a measured one from the Crystallography Open Database"}, "values": {"host_band_gap_eV": 4.76, "stable_charges": null, "transition_levels": [{"charges": "+2/-1", "above_valence_band_eV": null, "below_conduction_band_eV": null}, {"charges": "-1/-2", "above_valence_band_eV": 1.6, "below_conduction_band_eV": 3.16}]}, "ground_state": {"method": "r²SCAN", "program": "our DFT code", "energy_above_hull_meV_per_atom": 4, "magnetic_order": "none"}, "notes_on_the_results": {"notes": ["Charges from +2 to −2 were calculated, in a supercell of 68 atoms whose images lie 8.5 Å apart. There, at one mean-value k-point, away from Γ, VASP relaxed 40 defect structures with PBEsol, and then, with r²SCAN, the best at each charge that the defect held. A relaxation stops, often at its first step in the second functional, once it is predicted to gain under 4 meV more in the first or 8 meV in the second, and that gain is counted. One that runs out of steps may have up to 50 meV left. The size correction (after Kumagai and Oba) uses a static permittivity of 6.7 to 8.2 by axis. Of two sites it is on the one that is lowest at a charge of −2, by 0.21 eV in PBEsol. Its other charges were started only there, and on another site its levels may differ.", "VASP then ran HSE06 on four of the defect's structures and on the perfect cell, with the atoms held. Those are the states that were stable in r²SCAN or might become so, and the hybrid hasn't tested any other charge. The valence-band top is the perfect cell's highest level, moved by r²SCAN's step from its k-point to the true top, and the gap of 4.8 eV is HSE06's by our DFT code.", "As the Fermi level rises through the gap, the defect's charge seems to go from +2 to −1, then −2. (+2/−1) isn't settled: at a charge of 0, a further hole may well be held like the one before it, but this method can't show by how much. Whatever that state's energy, the charges +1 and −1 cross 0.28 eV above the valence-band top and 4.49 eV below the conduction-band bottom, so the acceptor level is at least that deep. The charge of +2 may not be stable at all, since the state at a charge of 0 may lie lower. (−1/−2) lies 1.60 eV above the valence-band top and 3.16 eV below the conduction-band bottom.", "Counting from the valence-band top, the study from r²SCAN's energies, in the same gap, has (+2/0) not settled; (0/−1) not settled; (−1/−2) at 2.47 eV. That study's energy at a charge of −1 isn't plain r²SCAN's, whose self-interaction tends to spread a carrier. The trapped hole's energy is taken from its orbital, as calculated in the same structure without that carrier. Not all of that study's levels are settled.", "At a charge of −2, its 4 nearest O (at first 1.93 to 1.96 Å away) move by 0.1 to 0.4 Å outwards. At a charge of −1, with one unpaired electron and 87% of the atoms' spin on two O, its 4 nearest O (at first 1.93 to 1.96 Å away) move by 0.1 to 0.4 Å outwards. At a charge of +2, one O atom nearby moves 1.8 Å, into the empty site, and then has 2 O at 1.43 to 1.48 Å, while one other O atom moves 1.0 Å towards the site.", "At a charge of +2, HSE06 leaves a force of 1.1 eV/Å, net of any in the perfect cell, on an atom, so that state might gain up to some tenths of an eV by relaxing. With self-interaction taken out, the study in r²SCAN traps a hole 2.47 eV from the valence-band top, at a charge of −1. Methods can differ by half an eV or more on such a carrier, even on one structure.", "These further numbers aren't settled. By HSE06's own states, at +2, +1, −1 and −2, (+2/−1) lies 0.53 eV above the valence-band top.", "HSE06 often makes so wide a gap too narrow, by a few tenths of an eV or, in the widest, by over 2 eV, so levels may lie further from one edge or both than is given, and one just inside the true gap may be missed."]}, "run_times": {"this_property": ["Our DFT code, r²SCAN single point (34 atoms, 24 k-points): 45 s on 4 vCPUs (Intel Xeon).", "Our DFT code, HSE06 single point with band energies (34 atoms, 18 k-points, bands at 1 k-point): 2.6 min on 16 vCPUs (Intel Xeon).", "Our DFT code, r²SCAN single point with band energies (34 atoms, 50 k-points, bands at 4 k-points): 18 s on 16 vCPUs (Intel Xeon).", "Our DFT code, r²SCAN DFPT Γ-point phonons, permittivity and Born charges with their ground state (34 atoms, 24 k-points, further k-points of its own for the field's response): 3.3 min on 16 vCPUs (Intel Xeon).", "pydefect, finite-size charge corrections, 41 runs: 1 to 4 s each on 4 vCPUs, summing to 92 s.", "Its runs, timed or not, include those on the perfect crystal, and the semilocal search for the defect's structures."]}}